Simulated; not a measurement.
{"series": "Loss of NMe2 from MMe2(NMe2) as a radical, in the gas", "what_changes": "the central atom, M", "about": "These values are gathered from the members' own records, and the series may have further members that aren't given here. A pair of members is compared in the methods that have both. The methods disagree on it if two put it in opposite orders, each by more than any stated margin, and it's otherwise too close to tell if one is within that margin. Signs are counted likewise. A percentage is null where the mean size is within the margin. Agreement between methods doesn't show that they're right.", "quantities": [{"quantity": "the reaction's enthalpy at 298 K, in kJ/mol", "methods_and_checks": ["Single points, in Gaussian bases, on PBE0-D3(BJ) structures, with shared vibrational and spin–orbit terms. CCSD(T) is in a triple-zeta basis, with MP2's correction to quadruple zeta. A member may never have been made. The check that follows covers only the members that are marked as within it. On 36 measured main-group bond enthalpies (nearly all to H, halogens or alkyls, and none of them to Ga or In), ωB97M-V is off by a mean of 10 kJ/mol (3.1%), and passes the marks that were set beforehand."], "members": [{"member": "BMe2(NMe2)", "ωB97M-V": 519.6, "PBE0-D3(BJ)": 497.4, "r²SCAN-D4": 476.7, "ωB97M(2)": 524.4, "CCSD(T)": 520.2}, {"member": "AlMe2(NMe2)", "ωB97M-V": 405.5, "PBE0-D3(BJ)": 376.2, "r²SCAN-D4": 369.1, "ωB97M(2)": 405.7, "CCSD(T)": 404.0}, {"member": "GaMe2(NMe2)", "ωB97M-V": 333.3, "PBE0-D3(BJ)": 320.5, "r²SCAN-D4": 311.5, "ωB97M(2)": 345.0, "CCSD(T)": 347.7}, {"member": "InMe2(NMe2)", "ωB97M-V": 264.9, "PBE0-D3(BJ)": 249.7, "r²SCAN-D4": 238.7, "ωB97M(2)": 273.2, "CCSD(T)": 272.4}, {"member": "PMe2(NMe2)", "ωB97M-V": 295.2, "PBE0-D3(BJ)": 276.4, "r²SCAN-D4": 258.3, "ωB97M(2)": 300.0, "CCSD(T)": 292.8}, {"member": "AsMe2(NMe2)", "ωB97M-V": 236.8, "PBE0-D3(BJ)": 227.5, "r²SCAN-D4": 213.2, "ωB97M(2)": 249.7, "CCSD(T)": 243.7}, {"member": "SbMe2(NMe2)", "ωB97M-V": 218.5, "PBE0-D3(BJ)": 209.2, "r²SCAN-D4": 196.2, "ωB97M(2)": 229.8, "CCSD(T)": 225.6}, {"member": "BiMe2(NMe2)", "ωB97M-V": 177.2, "PBE0-D3(BJ)": 171.2, "r²SCAN-D4": 160.6, "ωB97M(2)": 189.0, "CCSD(T)": 187.3}], "agreement": {"margin": 4.0, "all methods": {"on_each_member's_sign": {"agree": 8, "disagree": 0}, "on_each_pair's_order": {"agree": 28, "disagree": 0}}, "PBE0-D3(BJ) against ωB97M-V": {"on_each_member's_sign": {"agree": 8, "disagree": 0}, "on_each_pair's_order": {"agree": 28, "disagree": 0}, "mean_difference": -15.4, "mean_absolute_difference_as_percent_of_the_mean_size": 5.0, "mean_absolute_difference_in_changes_between_members_as_percent_of_their_mean_size": 7.1}, "r²SCAN-D4 against ωB97M-V": {"on_each_member's_sign": {"agree": 8, "disagree": 0}, "on_each_pair's_order": {"agree": 28, "disagree": 0}, "mean_difference": -28.3, "mean_absolute_difference_as_percent_of_the_mean_size": 9.2, "mean_absolute_difference_in_changes_between_members_as_percent_of_their_mean_size": 8.3}, "ωB97M(2) against ωB97M-V": {"on_each_member's_sign": {"agree": 8, "disagree": 0}, "on_each_pair's_order": {"agree": 28, "disagree": 0}, "mean_difference": 8.22, "mean_absolute_difference_as_percent_of_the_mean_size": 2.7, "mean_absolute_difference_in_changes_between_members_as_percent_of_their_mean_size": 4.0}, "CCSD(T) against ωB97M-V": {"on_each_member's_sign": {"agree": 8, "disagree": 0}, "on_each_pair's_order": {"agree": 28, "disagree": 0}, "mean_difference": 5.34, "mean_absolute_difference_as_percent_of_the_mean_size": 2.1, "mean_absolute_difference_in_changes_between_members_as_percent_of_their_mean_size": 5.4}}}, {"quantity": "the length of the bond that breaks, in Å", "methods_and_checks": ["Relaxed in PBE0-D3(BJ), in the DFT code. On 33 measured gas-phase bond lengths, PBE0-D3(BJ) is off by a mean of 0.009 Å (0.5%), and passes the marks that were set beforehand."], "members": [{"member": "BMe2(NMe2)", "PBE0-D3(BJ)": 1.405}, {"member": "AlMe2(NMe2)", "PBE0-D3(BJ)": 1.781}, {"member": "GaMe2(NMe2)", "PBE0-D3(BJ)": 1.824}, {"member": "InMe2(NMe2)", "PBE0-D3(BJ)": 2.035}, {"member": "PMe2(NMe2)", "PBE0-D3(BJ)": 1.705}, {"member": "AsMe2(NMe2)", "PBE0-D3(BJ)": 1.858}, {"member": "SbMe2(NMe2)", "PBE0-D3(BJ)": 2.04}, {"member": "BiMe2(NMe2)", "PBE0-D3(BJ)": 2.153}]}]}